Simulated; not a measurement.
{"formula": "La4Al2S", "space_group": "C2/m", "property": "magnetic ground state among collinear orders", "method": {"name": "r²SCAN", "program": "dft", "known_error": "On metals with no moment on V to Ni or in an f shell in our tests, it told rightly whether a magnet has a net moment or is an antiferromagnet in 4 of 7, gave moments to 7 of 18 that have no magnetic order, and made weak magnets' moments several times too large. Its competing phases and elements may have used any of our builds. Put on one zero, their energies agreed within 0.13 meV per atom in nine of ten, but about one magnetic run in fifty ended in another state."}, "notes": ["The moments are spins alone, and a site's is that within a sphere whose radius is about 0.4 of its atom's shortest bond.", "A label such as La1 counts that element's sites, in the structure's order.", "The polarisation is averaged over about 0.1 eV.", "r²SCAN can give a metal moments that are too large, or that the real one lacks, and can choose the wrong order."], "caution": "Some of these results are doubtful; see the notes after them.", "values": {"magnetic_order": "ferromagnetic", "kind_of_order_is_decided_in_this_method": false, "net_moment_μB_per_formula_unit": 0.96, "magnetisation_T": 0.052, "site_moments_μB": {"La1": 0.13}, "spin_polarisation_at_fermi_level_percent": 2, "list_of_orders": [{"order": "parallel spins", "energy_meV_per_magnetic_atom": 0}, {"order": "no moments", "energy_meV_per_magnetic_atom": 47}]}, "structure": {"cell": {"a": 13.039, "b": 4.425, "c": 9.062, "beta": 124.85}, "sites": [["La", "4i", 0.0939, 0, 0.3794], ["La", "4i", 0.3283, 0, 0.9158], ["Al", "4i", 0.3919, 0, 0.3374], ["S", "2a", 0, 0, 0]], "relaxed_in": "r²SCAN", "starting_structure": "a calculated one from the Alexandria database"}, "ground_state": {"method": "r²SCAN", "program": "dft", "energy_above_hull_meV_per_atom": 89}, "notes_on_the_results": {"notes": ["By their coarse meshes of k-points, the list's energies can be several meV off.", "The magnetic order is undecided, since a rougher run with opposed spins, which are slight within the atomic spheres, ended near or below parallel spins and wasn't followed up. The values are for the lowest of the other states. The pairs that S bridges at over 140° are La–S–La at 5.83 Å (180°).", "No state is clearly lower than this one, of those found from seven collinear starts. The list's distances and energies, per magnetic atom, are from rougher runs with fewer k-points, on the structure relaxed from parallel spins. With the two compared states relaxed and with the full k-points, the best other state lies 40 meV per magnetic atom higher. Most of the moment lies outside the spheres of the atoms that count as magnetic, so these energies aren't couplings between those atoms' spins. One rougher run, whose opposed spins are slight within the atomic spheres, ended 2.6 meV per magnetic atom above parallel spins, and isn't counted among the other states. So parallel spins may lead by less or not at all. The atoms that count as magnetic here are half of the La."]}}